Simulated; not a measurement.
{"material": "amorphous Si₉₀Zr₁₀ oxynitride with 20% N", "nominal_atomic_percent": {"N": 12.9, "O": 51.61, "Si": 31.94, "Zr": 3.55}, "how_its_cells_were_made": "The learned potential PET-MAD-S 1.6 cooled 6 melts of about 100 atoms (starting temperature 3800 to 4300 K) at 84 to 95 K/ps, with its pressure corrected to DFT's, to 45% of their starting temperature, and then to 300 K in a few ps. VASP, in r²SCAN+rVV10 without spin, then relaxed each glass's atoms and volume at 0 K. Springs kept the hot anions from pairing. So fast a quench leaves more disorder than a real glass has, and the composition may really crystallise or unmix.", "cell": "Number 2 of 6. One cell's values scatter about the glass's.", "atoms_in_the_cell": {"N": 14, "O": 53, "Si": 33, "Zr": 4}, "structure": {"method": "A learned potential's quench, last relaxed in r²SCAN+rVV10 by our DFT code.", "cubic_cell_side_angstrom": 11.101, "positions_angstrom": {"N": [[11.09, 0.46, 2.65], [3.33, 2.74, 10.86], [1.21, 6.6, 2.79], [6.96, 8.25, 2.47], [2.24, 0.62, 6.3], [6.5, 1.96, 4.22], [6.43, 5.61, 7.49], [2.44, 4.67, 1.71], [4.98, 4.52, 5.89], [1.94, 1.95, 8.67], [9.45, 2.88, 4.02], [8.12, 7.15, 9.27], [4.76, 3.03, 2.18], [9.77, 5.83, 3.73]], "O": [[2.29, 1.96, 2.14], [1.74, 6.76, 10.9], [7.39, 0.29, 6.29], [2.54, 10.48, 1.57], [7.7, 4.29, 9.2], [3.47, 9.38, 6.03], [10.6, 8.71, 3.7], [4.14, 8.71, 3.62], [7.0, 6.19, 4.78], [6.95, 2.87, 6.82], [2.76, 3.22, 6.31], [7.7, 5.99, 0.89], [0.68, 9.75, 5.73], [8.77, 8.38, 0.38], [8.78, 10.27, 2.73], [10.77, 8.73, 9.88], [9.11, 5.61, 7.38], [10.98, 9.26, 1.35], [5.56, 4.19, 10.74], [10.9, 5.35, 0.85], [10.03, 8.68, 7.5], [8.98, 9.5, 5.36], [8.37, 1.69, 2.24], [0.33, 5.25, 8.45], [6.14, 7.79, 11.04], [0.55, 10.64, 8.26], [4.93, 7.31, 5.82], [10.79, 2.84, 1.7], [9.81, 3.16, 8.24], [7.04, 10.9, 0.27], [8.21, 9.98, 9.11], [6.13, 9.54, 5.05], [3.69, 1.91, 4.33], [4.95, 0.21, 2.84], [11.04, 7.28, 5.46], [0.79, 3.45, 10.52], [7.39, 8.68, 7.12], [4.92, 3.26, 8.45], [8.11, 1.54, 9.56], [10.71, 4.25, 6.0], [2.69, 5.77, 6.99], [9.28, 3.45, 10.89], [3.01, 5.23, 4.44], [9.61, 10.89, 10.97], [7.36, 4.21, 2.81], [4.76, 9.33, 1.45], [5.05, 6.43, 1.94], [4.9, 1.31, 6.42], [3.46, 5.13, 9.54], [2.57, 10.55, 3.91], [1.57, 8.15, 8.18], [0.77, 4.09, 3.82], [1.18, 0.94, 0.07]], "Si": [[10.35, 10.01, 2.65], [1.53, 0.72, 7.81], [11.01, 7.03, 3.81], [5.82, 3.98, 7.31], [3.41, 1.81, 5.91], [10.01, 1.86, 2.67], [1.79, 2.19, 10.28], [10.04, 9.32, 0.06], [6.45, 1.59, 5.95], [8.18, 0.07, 10.25], [10.71, 3.81, 0.42], [10.34, 4.55, 7.52], [0.32, 9.04, 8.45], [3.29, 4.72, 5.96], [10.38, 4.29, 4.42], [2.22, 10.26, 5.43], [1.33, 5.96, 1.1], [10.46, 8.81, 5.63], [1.5, 0.64, 1.64], [8.72, 3.05, 9.44], [7.83, 2.75, 3.42], [7.68, 7.28, 10.95], [7.47, 9.8, 5.94], [3.19, 3.12, 1.43], [4.96, 1.84, 3.36], [7.84, 5.7, 8.37], [5.87, 6.01, 5.92], [4.67, 8.72, 5.14], [8.44, 8.58, 8.35], [1.93, 5.09, 3.29], [4.25, 3.79, 9.84], [3.69, 10.05, 2.68], [5.58, 7.9, 1.5]], "Zr": [[5.84, 4.68, 1.43], [1.98, 6.22, 8.82], [6.88, 10.29, 2.15], [7.89, 6.39, 3.06]]}}, "density": {"method": "The volume that VASP's r²SCAN+rVV10 gave after the learned potential's quench.", "known_error": "It was 4% from the measured density (root mean square) in 45 oxide glasses and dense films.", "g_per_cm3": 2.84}, "thermal_conductivity": {"method": "Calculated by the harmonic theory of Allen and Feldman, in r²SCAN+rVV10 without spin, by our plane-wave PAW DFT code. That relaxed the cell's atoms again at its volume, to 0.003 eV/Å, and found its force constants by perturbation theory, at 500 eV and Γ. They were interpolated to 4×4×4 wavevectors, with the long-ranged forces of the Born charges. A mode's diffusivity sums its couplings to the others by the heat flux, and we gave that sum's delta function a Gaussian's standard deviation of 1.5 meV, which is four spacings of the lower half of the modes. The modes have Bose–Einstein statistics, and the structure is frozen at every temperature. Anharmonicity, the long free paths of sound waves, any electrons' heat and a film's interfaces are left out.", "known_error": "It usually reads low, and it failed its check on films. For about 55 bulk oxide glasses at room temperature, it gave a median 0.8 of the measured value, and 0.65 to 1.1 for eight in ten. About a quarter of those were measured as diffusivities, which we multiplied by our own heat capacities. For 19 oxide and nitride films the median was 0.8 too, but that range was 0.5 to 1.6, and it predicted the changes between one laboratory's films no better than assuming none. In–Zn and In–Ga–Zn oxides read 0.45 to 0.75, and no oxide of Hf or Zr could be checked. Other temperatures are nearly unchecked, and the cold values can be much lower still, as Si₃N₄'s was at 100 K.", "at_300_k_w_per_m_k": 0.878, "along_x_y_and_z_at_300_k_w_per_m_k": [0.883, 0.84, 0.91], "by_temperature_w_per_m_k": {"100 K": 0.398, "150 K": 0.577, "200 K": 0.706, "250 K": 0.803, "300 K": 0.878, "400 K": 0.981, "500 K": 1.05, "600 K": 1.09}}, "dielectric_response": {"method": "Perturbation theory in r²SCAN+rVV10 by our DFT code, on a shifted 2×2×2 mesh, with the ions' part from the harmonic modes at Γ. One soft mode can dominate that part in a cell.", "known_error": "These weren't themselves checked against measurements. In 356 oxide cells both constants were a median 2% above those of a method in VASP, whose static constant erred by about 25% against measured oxides. That one was 1.6 to 1.8 times too high for five of nine films with much La or Zr, and only 0.4 to 0.6 of the four highest measured constants, those of Nb₂O₅, SrTa₂O₆, LaLuO₃ and a bismuth borate.", "electronic_dielectric_constant": 2.84, "static_dielectric_constant": 6.29, "mean_born_charges_e": {"N": -2.15, "O": -1.81, "Si": 3.28, "Zr": 4.41}}, "run_times": ["r²SCAN+rVV10 relaxation, perturbation theory with a field and Allen–Feldman sums in our DFT code (104 atoms): 429 s on 16 vCPUs (AMD EPYC)."]}